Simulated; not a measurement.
{"formula": "SrSn5Te7", "space_group": "Cmcm", "property": "Bader charges", "method": {"name": "r²SCAN+rVV10, with Bader's analysis of the density", "program": "our DFT code", "known_error": "In our tests on over 100 crystals, our DFT code's and VASP's mean charges of an element differed by 0.01 e in the median, and by about 0.3 e at most, in perchlorates, where our DFT code's match a calculation with all the electrons."}, "notes": ["Sites are numbered by element in the order of the structure's list, and are given only where an element's atoms differ by 0.05 e or more.", "A Bader charge is not an oxidation state: in a salt it's usually smaller, and in an alloy it also counts how the atoms share the space.", "Our own script averages the atoms' charges, and gives any maximum of the density on a bond between two like atoms of a non-metal or metalloid to those atoms.", "Electrons between the atoms, as in an electride, count as an atom's unless the density has a maximum there.", "The values leave out spin–orbit coupling."], "structure": {"cell": {"a": 4.417, "b": 14.53, "c": 26.315}, "sites": [["Sr", "4c", 0, 0.1999, 0.25], ["Sn", "4a", 0, 0, 0], ["Sn", "8f", 0, 0.2744, 0.5737], ["Sn", "8f", 0, 0.4545, 0.1479], ["Te", "4c", 0, 0.5351, 0.25], ["Te", "8f", 0, 0.0969, 0.1097], ["Te", "8f", 0, 0.1823, 0.675], ["Te", "8f", 0, 0.3638, 0.0361]], "relaxed_in": "r²SCAN+rVV10", "starting_structure": "a calculated one from the Alexandria database"}, "values": {"mean_charges_e": {"Sr": 1.48, "Sn": 0.73, "Te": -0.73}, "charges_of_unlike_sites_e": {"Sn1": 0.7, "Sn2": 0.72, "Sn3": 0.75, "Te1": -0.91, "Te2": -0.67, "Te3": -0.81, "Te4": -0.62}, "mean_basin_volumes_Å3": {"Sr": 21.1, "Sn": 24.5, "Te": 39.8}}, "ground_state": {"method": "r²SCAN+rVV10", "program": "our DFT code", "energy_above_hull_meV_per_atom": 28, "magnetic_order": "none"}, "run_times": {"this_property": ["Our DFT code, r²SCAN+rVV10 single point with Bader charges (26 atoms, 160 k-points): 1.9 min on 16 vCPUs (Intel Xeon)."]}}